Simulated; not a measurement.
{"formula": "Sr2Pd2Ga", "space_group": "Fdd2", "property": "relaxed structure and formation energy", "method": {"name": "r²SCAN", "program": "dft", "known_error": "On alloys and other crystals with few anions or none in our tests, it missed measured formation enthalpies by 0.05 eV per atom and volumes by 1.5% on average. Its competing phases and elements may have used any of our builds. Put on one zero, their energies agreed within 0.13 meV per atom in nine of ten, but about one magnetic run in fifty ended in another state."}, "notes": ["A learned potential took the relaxation's first steps, and DFT finished it. No distortion of lower symmetry was looked for, except any that an order of spins or orbitals brings, so the crystal may be unstable against one.", "The hull is built from a list of measured and predicted phases of these elements, in the same method. Most of those were relaxed by a learned potential and then loosely by DFT, which in a few left the potential's cell as it was.", "In our tests the cohesive energies of 22 transition metals missed by 0.4 eV per atom on average, and a compound carries its elements' errors in proportion.", "The states at the Fermi level are averaged over about 0.1 eV.", "The formation energy is relative to fcc Sr (ferromagnetic in r²SCAN, unlike the real metal; the moments lower that metal by about 8 meV per Sr atom), fcc Pd (ferromagnetic in r²SCAN, unlike the real metal; the moments lower that metal by about 10 meV per Pd atom) and α-Ga."], "caution": "Some of these results are doubtful; see the notes after them.", "structure": {"cell": {"a": 10.292, "b": 15.863, "c": 5.948}, "sites": [["Sr", "16b", 0.0821, 0.201, 0], ["Pd", "16b", 0.0887, 0.1282, 0.4948], ["Ga", "8a", 0, 0, 0.276]], "relaxed_in": "r²SCAN", "before_relaxation": {"source": "a calculated one, made by putting other elements into a structure from the Materials Project or the Crystallography Open Database and relaxing it with the learned potential PET-OMat", "space_group": "Fdd2", "cell": {"a": 10.35, "b": 15.909, "c": 6.036}, "sites": [["Sr", "16b", 0.0831, 0.2003, 0], ["Pd", "16b", 0.0875, 0.1273, 0.4999], ["Ga", "8a", 0, 0, 0.2694]]}}, "values": {"formation_energy_eV_per_atom": -0.71, "energy_above_hull_meV_per_atom": 0, "cohesive_energy_eV_per_atom": 3.64, "band_gap_eV": 0.0, "states_at_fermi_level_per_eV_per_atom": 0.52, "unenhanced_sommerfeld_coefficient_mJ_per_K2_per_mol_of_atoms": 1.23, "density_g_per_cm3": 6.26, "volume_Å3_per_atom": 24.28, "magnetic_order": "none", "dimensions_of_bonding": 3, "is_polar": true, "nearest_neighbours_Å": {"Pd–Ga": 2.55, "Sr–Pd": 3.16}, "neighbours": {"Sr": "6 Pd at 3.16 to 3.30 Å, 4 Ga at 3.40 to 3.68 Å and 5 Sr (2 at 3.76, 1 at 3.79 and 2 at 3.83 Å)", "Pd": "2 Ga at 2.55 and 2.58 Å (150° apart), 2 Pd at 2.97 Å and 6 Sr at 3.16 to 3.30 Å", "Ga": "4 Pd (2 at 2.55 and 2 at 2.58 Å) and 8 Sr at 3.40 to 3.68 Å [icosahedron]"}, "lowest_mixture_of_other_formulas": [{"formula": "Sr3Pd3Ga2", "space_group": "Pnma", "share_of_atoms": 0.8, "formation_energy_eV_per_atom": -0.717, "structure_is_from": "Alexandria"}, {"formula": "SrPd", "space_group": "Cmcm", "share_of_atoms": 0.2, "formation_energy_eV_per_atom": -0.606, "structure_is_from": "the Materials Project"}], "energy_above_that_mixture_meV_per_atom": -15}, "notes_on_the_results": {"notes": ["Learned potentials relaxed some other structures of this formula and put them higher, and DFT didn't calculate them, so one may still be lower. The nearest is in space group C2/c, and is estimated to lie about 5 meV per atom higher.", "The relaxed crystal is itself among the listed phases, one built by analogy with a form of Sr₂Pd₂Al.", "No lower state came from starting with parallel spins."]}, "run_times": {"relaxation_and_ground_state": ["The learned potential PET-MAD, first guess at the structure, which DFT may not use (10 atoms): 12 s on 4 vCPUs (AMD EPYC).", "r²SCAN single point, 4 runs (10 atoms): from 15 s (135 k-points, light settings) to 34 s (135 k-points, spin-polarised, light settings) on 4 vCPUs (AMD EPYC), summing to 1.7 min.", "r²SCAN single point (10 atoms, 448 k-points): 13 s on 16 vCPUs (AMD EPYC).", "r²SCAN relaxation (10 atoms, 192 k-points, 4 steps): 15 s on 16 vCPUs (AMD EPYC).", "r²SCAN single point with band energies (10 atoms, 192 k-points, bands at 198 k-points): 29 s on 16 vCPUs (AMD EPYC).", "Together these used 23 vCPU-minutes."]}}